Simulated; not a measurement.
{"formula": "PdAsSe", "space_group": "P2_1/c", "property": "plasma frequency and Fermi velocity", "method": {"name": "r²SCAN", "program": "The DFT code and BoltzTraP2 26.3.1", "known_error": "In our tests on 28 metals, its plasma frequencies missed the measured ones by 13% in the median and were mostly too high, most of all in the magnets Fe and FeSn, at 1.7 and 2.6 times the measured."}, "notes": ["BoltzTraP2 interpolated the bands from 1860 irreducible k-points. The sums over the Fermi surface are at 300 K, without spin–orbit coupling. The plasma frequency is Drude's, unscreened. All electrons are taken to have one mean free path λ, which isn't calculated. Correlations that make electrons heavier are left out."], "caution": "The crystal's structure or ground state is in some doubt; see the notes after the results.", "structure": {"cell": {"a": 6.361, "b": 6.112, "c": 6.309, "beta": 102.69}, "sites": [["Pd", "4e", 0.244, 0.0072, 0.2516], ["As", "4e", 0.1422, 0.1203, 0.8571], ["Se", "4e", 0.3455, 0.6156, 0.1613]], "relaxed_in": "r²SCAN", "starting_structure": "a calculated one from the Alexandria database"}, "values": {"plasma_frequency_eV": 3.35, "rms_fermi_velocity_1e5_m_per_s": 4.56, "resistivity_times_mean_free_path_1e-16_ohm_m2": 21.2, "lowest_plasma_frequency_eV": 2.89, "highest_plasma_frequency_eV": 3.84, "resistivity_times_mean_free_path_along_best_axis_1e-16_ohm_m2": 17.3, "resistivity_times_mean_free_path_along_worst_axis_1e-16_ohm_m2": 26.4}, "ground_state": {"method": "r²SCAN", "program": "dft", "energy_above_hull_meV_per_atom": 19, "magnetic_order": "none"}, "notes_on_the_results": {"notes": ["The plasma frequency is 3.84 eV along b, 3.25 at 19° from a and 2.89 at 19° from the normal to the ab plane, with a root mean square of 3.35. On their own k-mesh, these sums have 0.41 states per eV and atom at the Fermi level.", "The resistivity times λ is 17.3 × 10⁻¹⁶ Ω m² along b, 21.8 at 20° from a and 26.4 at 20° from the normal to the ab plane, with a harmonic mean of 21.2.", "The remaining notes are on the crystal's structure and ground state.", "The crystal lies 19 meV per atom above another structure of this formula, a measured one (COD 9012263) in space group P2_13."]}, "run_times": {"this_property": ["r²SCAN single point with band energies, 8 runs (12 atoms, 200 k-points): from 20 s (bands at 320 k-points) to 71 s (bands at 930 k-points) on 16 vCPUs, summing to 5.2 min.", "BoltzTraP2, band interpolation and Boltzmann transport, 4 runs (12 atoms, 4 bands): from 2 s (96 irreducible k-points) to 13 s (1,860 irreducible k-points) on 4 vCPUs (AMD EPYC), summing to 20 s.", "Together these used 84 vCPU-minutes."]}}